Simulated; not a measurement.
{"formula": "Li2AgRhBr6", "space_group": "R3", "property": "refractive index and optical absorption", "method": {"name": "r²SCAN by independent particles, moved to HSE06's gap, without excitons, local fields, phonons or spin–orbit coupling", "program": "dft", "known_error": "In our tests on 54 crystals with direct gaps over 1.2 eV, it missed the refractive index measured below the gap by 3% on average, while Abbe numbers were about a quarter too high, and absorption near the edge was often only half the measured."}, "notes": ["The onsets share the error of HSE06's gap. In our tests on 13 compounds of Ru, Rh or Os without moments, to which it gave under 2.3 eV, HSE06's gap was always wider than the measured one, by 0.35 eV on average.", "Coordinates of k are in the reciprocal axes of the conventional cell.", "The remaining notes are on the crystal's structure and ground state.", "r²SCAN puts Cu's and Ag's filled d levels too high, so such a compound's gap is typically 1 to 2 eV too narrow, and can close."], "caution": "Some of these results are doubtful; see the notes after them.", "structure": {"cell": {"a": 6.709, "c": 18.409}, "sites": [["Li", "3a", 0, 0, 0], ["Li", "3a", 0, 0, 0.4853], ["Ag", "3a", 0, 0, 0.185], ["Rh", "3a", 0, 0, 0.6732], ["Br", "9b", 0.0142, 0.363, 0.4168], ["Br", "9b", 0.0117, 0.7074, 0.5918]], "relaxed_in": "r²SCAN", "starting_structure": "a calculated one from the Alexandria database"}, "values": {"refractive_index_at_long_wavelengths": 2.28, "electronic_permittivity": 5.22, "refractive_index_at_589_nm": 2.55, "refractive_index_at_589_nm_by_polarisation": {"across c": 2.53, "along c": 2.59}, "birefringence_at_long_wavelengths": 0.039, "birefringence_at_589_nm": 0.058, "abbe_number": null, "onset_of_direct_absorption_at_1_per_μm_eV": 2.55, "onset_above_band_gap_eV": 0.08, "onset_of_direct_absorption_at_10_per_μm_eV": 2.78, "direct_absorption_at_589_nm_per_μm": 0, "efficiency_of_an_ideal_solar_cell_0.5_μm_thick_by_direct_absorption_percent": 11.0}, "ground_state": {"method": "r²SCAN", "program": "dft", "energy_above_hull_meV_per_atom": 40, "magnetic_order": "none"}, "notes_on_the_results": {"notes": ["Every transition is moved up by 1.02 eV, which makes the least direct gap 2.54 eV, as in HSE06. The band gap in HSE06 is 2.47 eV, and without phonons nothing is absorbed between the two.", "The transition across r²SCAN's least direct gap, at a point near k = (0.42, −0.27, 0.99), is weak: its Kane energy 2|p|²/m is 0.05 eV, as a mean over polarisations (0.08 across c and 0.01 along c). No transition at that point up to 3.0 eV higher has a mean Kane energy of 1 eV.", "The polarisations' onsets lie close together: their spread, from where one reaches 1 per μm to where all do, is 0.08 eV.", "Up to 10 eV, the mean ε₂, smoothed by 0.1 eV, has peaks of 7.6 at 3.0 eV and 2.8 at 6.3 eV.", "The mean index rises by 0.4686 from 656 to 486 nm, for an Abbe number of 3.3, which doesn't count, since the crystal absorbs at or near those wavelengths.", "Sunlight (AM1.5G) offers 6.6 mA/cm² above the band gap of 2.47 eV, of which a film 500 nm thick on a mirror, with no reflection at its front, absorbs 5.5 by direct transitions. With only the radiative loss of a perfect absorber with that gap, a film's efficiency would be 11.0%.", "Spin–orbit coupling, which is left out, narrows the band gap by 0.07 eV, and may move the onsets by as much."]}, "run_times": {"this_property": ["HSE06 single point with band energies (10 atoms, 50 k-points, bands at 5 k-points): 12 s on 16 vCPUs (AMD EPYC).", "r²SCAN single point with independent-particle optics (10 atoms, 81 k-points, 92 bands, k·p interpolation between the k-points): 72 s on 4 vCPUs (Intel Xeon).", "r²SCAN single point with independent-particle optics (10 atoms, 81 k-points, 1 k-point for the optics, 23 empty bands): 30 s on 4 vCPUs (Intel Xeon).", "Together these used 10 vCPU-minutes."]}}